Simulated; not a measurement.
{"formula": "CrThS3", "space_group": "Pnma", "property": "electric field gradients and quadrupole couplings", "method": {"name": "r²SCAN", "program": "dft", "known_error": "In our tests on 74 crystals, none a known magnet or with a U, 83 quadrupole couplings lay typically 10% from the measured ones, but small ones can be far off, and in four salts with nearly degenerate d orbitals Fe's Mössbauer splittings were mostly 1.6 to 3 times too large."}, "notes": ["The gradients are for atoms at rest. Vzz is the tensor's principal value of largest size. A coupling is the size of eQVzz/h, for the isotope's tabulated quadrupole moment Q (Stone, IAEA, INDC(NDS)-0833, 2021). A site's number counts its element's sites in the structure's order.", "Spin–orbit coupling is left out, which can move the gradients at and beside Th. In our tests it moved some heavy elements' by next to nothing, and Bi's in Bi₂Se₃ by over half.", "We haven't compared a gradient at Th with measurement, so the known error doesn't cover it.", "The remaining notes are on the crystal's structure and ground state.", "r²SCAN can choose the wrong magnetic order, or give one to a crystal that really has none."], "caution": "Some of these results are doubtful; see the notes after them.", "values": {"sites": {"Cr": {"Vzz_1e21_V_per_m2": -1.63, "asymmetry": 0.51, "isotope": "53Cr", "quadrupole_coupling_size_MHz": 5.93, "highest_NQR_line_MHz": 3.09}, "Th": {"Vzz_1e21_V_per_m2": -22.0, "asymmetry": 0.52, "isotope": "229Th", "quadrupole_coupling_size_MHz": 1656, "highest_NQR_line_MHz": 474}, "S1": {"Vzz_1e21_V_per_m2": -2.42, "asymmetry": 0.81, "isotope": "33S", "quadrupole_coupling_size_MHz": 4.06, "highest_NQR_line_MHz": 2.24}, "S2": {"Vzz_1e21_V_per_m2": 3.75, "asymmetry": 0.68, "isotope": "33S", "quadrupole_coupling_size_MHz": 6.29, "highest_NQR_line_MHz": 3.38}}}, "structure": {"cell": {"a": 7.478, "b": 8.921, "c": 6.239}, "sites": [["Cr", "4a", 0, 0, 0], ["Th", "4c", 0.1166, 0.25, 0.452], ["S", "4c", 0.4599, 0.25, 0.6352], ["S", "8d", 0.1673, 0.5567, 0.6757]], "relaxed_in": "r²SCAN", "starting_structure": "a calculated one from the Materials Project"}, "ground_state": {"method": "r²SCAN", "program": "dft", "energy_above_hull_meV_per_atom": 0, "magnetic_order": "antiferromagnetic"}, "notes_on_the_results": {"notes": ["By Löwdin's projections, S1's p orbital along the axis of Vzz holds 1.58 electrons, and the two across it 1.57 each on average; S2's p orbital along the axis of Vzz holds 1.56 electrons, and the two across it 1.58 each on average. These counts move charge from anions to cations, so they compare only between sites with like neighbours, and to about 0.03 electron. In our tests an imbalance of under 0.2 electron followed the gradient poorly.", "The gradients are those of the magnetic state, whose order, uneven filling of the orbitals or slight distortion can give a site a gradient or an asymmetry that the structure's symmetry forbids. Where it makes a site's atoms differ, the largest is given. Vzz runs from −2.42 to +2.30 at S1 and from +3.08 to +3.75 at S2. An NQR line leaves out the hyperfine field of that order, which would split it.", "Where the asymmetry is near 1, Vzz's sign and axis say little.", "The remaining notes are on the crystal's structure and ground state.", "In its magnetic order, a distortion shifts atoms by up to 0.03 Å, which is averaged out in the structure that is given.", "Without a U, the gap in r²SCAN of a compound with moments on an open d shell can be several times too narrow."]}, "run_times": {"this_property": ["r²SCAN single point with electric field gradients (40 atoms, 48 k-points, spin-polarised): 57 s on 16 vCPUs (AMD EPYC).", "r²SCAN single point (40 atoms, 48 k-points, spin-polarised): 91 s on 16 vCPUs (AMD EPYC).", "Together these used 39 vCPU-minutes."]}}